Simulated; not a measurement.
{"formula": "LiClO4", "space_group": "Pnma", "property": "Seebeck coefficient against doping and temperature", "of": {"carriers": "holes"}, "method": {"name": "Boltzmann equation at a constant relaxation time, on HSE06's bands with spin–orbit coupling, as our own script fitted them to its levels and r²SCAN's", "program": "The DFT code and BoltzTraP2 26.3.1", "known_error": "In our only tests with gaps over 1 eV in r²SCAN, on three oxides and TiCoSb, whose gaps reach 2.2 eV, it fell short of all 14 measured coefficients, typically by a third. Our checks add no k-points between the lines that a note describes, so a value can occasionally be off by several times what they show, above all where many bands cross near an edge, as in a supercell."}, "notes": ["Each mass is that of one parabolic band with as many holes and the same conductivity or Seebeck coefficient.", "The values without an axis are for grains of all orientations side by side.", "While one sign of carrier conducts, the coefficient depends on how the relaxation time changes with energy, and not on its length. The second set of values has scattering in proportion to the density of states, which in doped crystals missed measurements by more, nearly always falling short, and sometimes had the wrong sign.", "Doping only moves the Fermi level in the static crystal's bands, which is crude at 10²¹ per cm³. Phonon drag and polarons are left out, and whether the crystal can be so doped or so heated isn't calculated.", "The remaining notes are on the crystal's structure and ground state.", "The gap in r²SCAN is typically 20 to 30% too narrow, by our tests."], "caution": "Some of these results are doubtful; see the notes after them.", "values": {"net_doping_per_cm3": [1e+18, 1e+19, 1e+20, 1e+21], "seebeck_coefficient_microvolt_per_K": {"300 K": [714, 516, 319, 136], "600 K": [791, 592, 394, 200], "900 K": [837, 638, 440, 244]}, "seebeck_coefficient_with_scattering_by_density_of_states_microvolt_per_K": {"300 K": [666, 468, 274, 104], "600 K": [746, 548, 350, 157], "900 K": [790, 592, 394, 197]}, "seebeck_coefficient_by_axis_microvolt_per_K": {"a": {"300 K": [720, 522, 325, 141], "600 K": [794, 596, 398, 203], "900 K": [836, 638, 440, 243]}, "b": {"300 K": [657, 459, 261, 76], "600 K": [767, 569, 373, 196], "900 K": [856, 658, 461, 275]}, "c": {"300 K": [714, 516, 320, 135], "600 K": [787, 589, 391, 196], "900 K": [835, 636, 438, 243]}}, "conductivity_over_relaxation_time_1e18_per_ohm_m_s": {"300 K": [0.0085, 0.085, 0.84, 7.8], "600 K": [0.0066, 0.066, 0.65, 6.1], "900 K": [0.0047, 0.047, 0.47, 4.4]}, "conductivity_over_relaxation_time_by_axis_1e18_per_ohm_m_s": {"a": {"300 K": [0.015, 0.15, 1.5, 14], "600 K": [0.012, 0.12, 1.2, 11], "900 K": [0.0086, 0.085, 0.85, 8.0]}, "b": {"300 K": [0.0016, 0.016, 0.15, 0.96], "600 K": [0.00086, 0.0086, 0.084, 0.69], "900 K": [0.00061, 0.0061, 0.06, 0.56]}, "c": {"300 K": [0.0092, 0.092, 0.91, 8.4], "600 K": [0.007, 0.07, 0.69, 6.4], "900 K": [0.0049, 0.049, 0.49, 4.5]}}, "fermi_level_below_the_valence_band_top_eV": {"300 K": [-0.15, -0.09, -0.03, 0.05], "600 K": [-0.36, -0.24, -0.12, 0.01], "900 K": [-0.6, -0.43, -0.25, -0.06]}, "conductivity_mass_in_electron_masses": {"300 K": [3.3, 3.3, 3.3, 3.6], "600 K": [4.3, 4.3, 4.3, 4.6], "900 K": [6.0, 6.0, 6.1, 6.5]}, "seebeck_mass_in_electron_masses": {"300 K": [5.5, 5.5, 5.5, 5.3], "600 K": [5.0, 5.0, 5.0, 4.8], "900 K": [4.8, 4.8, 4.7, 4.7]}, "highest_power_factor_over_relaxation_time_1e10_W_per_m_K2_s": {"300 K": 15, "600 K": 24, "900 K": 26}, "doping_at_that_power_factor_per_cm3": {"300 K": 7e+20, "600 K": 1e+21, "900 K": 1e+21}, "seebeck_coefficient_at_that_power_factor_microvolt_per_K": {"300 K": 159, "600 K": 200, "900 K": 244}, "gap_of_these_bands_eV": 8.35}, "structure": {"cell": {"a": 8.653, "b": 6.776, "c": 4.826}, "sites": [["Li", "4a", 0, 0, 0], ["Cl", "4c", 0.1823, 0.25, 0.4642], ["O", "4c", 0.1301, 0.25, 0.7487], ["O", "4c", 0.3508, 0.25, 0.4545], ["O", "8d", 0.128, 0.0746, 0.3274]], "relaxed_in": "r²SCAN", "starting_structure": "a measured one from the Crystallography Open Database"}, "ground_state": {"method": "r²SCAN", "program": "dft", "energy_above_hull_meV_per_atom": 64, "magnetic_order": "none"}, "notes_on_the_results": {"notes": ["The bands are r²SCAN's, corrected by a fit to HSE06's own levels at 38 k-points. Near the edges the fit misses a point that is left out of it by about 3 meV, on average.", "The bands have a gap of 8.35 eV, against a gap of 7.00 eV in r²SCAN with spin–orbit coupling.", "Within 0.3 eV of their top, the valence bands have maxima at the zone-boundary point k = (0, 0.5, 0) (one valley, shared by 2 bands), at the zone-boundary point k = (0.5, 0, 0.5) (one valley, shared by 2 bands, 0.18 eV lower), at the zone-boundary point k = (0, 0, 0.5) (one valley, 0.26 eV lower) and at a point near k = (0.12, 0.1, 0.44) (one valley, 0.30 eV lower). Here k is in the reciprocal axes of the conventional cell. Valleys with a barrier of under 15 meV between them count as one. Where two bands cross, the interpolation can make the crossing look like a valley.", "The sums count the calculated bands' states within 1.2 eV of the band edges, with BoltzTraP2's limit on the Fermi function's argument (fd._FD_XMAX) set to 60. For the second set, our script finds the mean squared velocity at each energy in bins of 0.005 meV, on up to eight randomly shifted k-meshes.", "BoltzTraP2 interpolated the bands from 300 k-points that symmetry leaves distinct, and misses further points near the edges by about 1 meV. The crystal's lattice planes lie up to 8.7 Å apart, so each k-point near a band edge was put on a line of 12 across the zone, at right angles to those planes. As a check, the sums were repeated with lines of half as many, and with a Fourier series that is smoother from one line to the next, each time with other random shifts. That changes the given tables of Seebeck coefficients and conductivities by 4% or less, with a coefficient's size taken as at least 86 μV/K and at most 500.", "The highest power factor is sought among the dopings of 10¹⁷ to 10²¹ per cm³ that give the coefficient the carriers' own sign, and leave the Fermi level within 0.5 eV of the gap. At 600 and 900 K it is still rising at one of those limits.", "The remaining notes are on the crystal's structure and ground state.", "Learned potentials relaxed some other structures of this formula and put them higher, and DFT didn't calculate them, so one may still be lower."]}, "run_times": {"this_property": ["r²SCAN+SOC single point with band energies, 5 runs (24 atoms, 36 k-points): from 9 s (bands at 4 k-points) to 40 s (bands at 87 k-points) on 16 vCPUs, summing to 1.7 min.", "Gaussian-process model of a hybrid's correction to the bands, 3 runs: 1 to 2 s each on 4 vCPUs (AMD EPYC), summing to 5 s.", "HSE06+SOC single point with band energies, 2 runs (24 atoms, 18 k-points, light settings): 88 s (bands at 12 k-points) and 2.3 min (bands at 18 k-points) on 16 vCPUs (AMD EPYC).", "r²SCAN+SOC single point with band energies, 3 runs (24 atoms, 36 k-points, bands at 69 k-points): 30 to 74 s each on 16 vCPUs (Intel Xeon), summing to 2.4 min.", "BoltzTraP2, band interpolation and Boltzmann transport, 3 runs (24 atoms, 17 bands): from 23 s (165 irreducible k-points) to 44 s (300 irreducible k-points) on 4 vCPUs (AMD EPYC), summing to 1.7 min.", "BoltzTraP2, band interpolation and search for valleys (24 atoms, 17 bands, 99 irreducible k-points): 3 s on 4 vCPUs (AMD EPYC).", "Together these used 2.2 vCPU-hours."]}}